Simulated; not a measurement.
{"formula": "Y4PuSe5", "space_group": "Immm", "property": "electric field gradients and quadrupole couplings", "method": {"name": "r²SCAN", "program": "dft", "known_error": "In our tests on 74 crystals, none a known magnet or with a U, 83 quadrupole couplings lay typically 10% from the measured ones, but small ones can be far off, and in four salts with nearly degenerate d orbitals Fe's Mössbauer splittings were mostly 1.6 to 3 times too large."}, "notes": ["Spin–orbit coupling is left out, which can move the gradients at and beside Pu. In our tests it moved some heavy elements' by next to nothing, and Bi's in Bi₂Se₃ by over half.", "The gradients are those of the magnetic state, whose order, uneven filling of the orbitals or slight distortion can give a site a gradient or an asymmetry that the structure's symmetry forbids.", "The remaining notes are on the crystal's structure and ground state.", "A partly filled 5f shell has several states in r²SCAN, and a calculation can end in one that is up to 0.1 eV per atom above the lowest, with another gap and another ranking of the magnetic orders. In our tests, r²SCAN's volumes for metals with moments on plutonium ran from 6% too small to 10% too large.", "The ground state's moments on plutonium are the spins alone, without the orbital moments that spin–orbit coupling brings. The real moments on plutonium, and their order, may be quite different, and in many such metals they vanish.", "DFT can miss strong correlation in the 5f bands of plutonium, so the real states at the Fermi level may be quite different.", "r²SCAN can give a metal moments that are too large, or that the real one lacks, and can choose the wrong order."], "caution": "Some of these results are doubtful; see the notes after them.", "values": {"sites": null}, "structure": {"cell": {"a": 4.083, "b": 5.791, "c": 20.514}, "sites": [["Y", "4i", 0, 0, 0.2004], ["Y", "4i", 0, 0, 0.4015], ["Pu", "2a", 0, 0, 0], ["Se", "2d", 0.5, 0, 0.5], ["Se", "4j", 0.5, 0, 0.1029], ["Se", "4j", 0.5, 0, 0.3005]], "relaxed_in": "r²SCAN", "starting_structure": "a calculated one from the Alexandria database"}, "ground_state": {"method": "r²SCAN", "program": "dft", "energy_above_hull_meV_per_atom": 1, "magnetic_order": "antiferromagnetic"}, "notes_on_the_results": {"notes": ["The gradients are for atoms at rest. Vzz is the tensor's principal value of largest size, in 10²¹ V/m², and η its asymmetry. A site's number counts its element's sites in the structure's order. None is given as a value, since a gradient at Se didn't settle.", "At Se1, Vzz = −3.95 along b (towards a neighbouring Pu) and η = 0.21.", "At Se2, Vzz = +2.13 along b (towards a neighbouring Y) and η = 0.17.", "The gradient at Se3 didn't settle, since its Vzz of about −0.28 changes by 0.09 on a coarser mesh of k-points.", "By Löwdin's projections, Se1's p orbital along the axis of Vzz holds 1.52 electrons, and the two across it 1.52 each on average; Se2's p orbital along the axis of Vzz holds 1.52 electrons, and the two across it 1.52 each on average. These counts move charge from anions to cations, so they compare only between sites with like neighbours, and to about 0.03 electron. In our tests an imbalance of under 0.2 electron followed the gradient poorly.", "Vzz at other sites: Y1 +1.27, Y2 −0.34, Pu +9.60. Vzz at Pu is unsure, since the f shell may be partly filled, and this calculation can't be relied on for which of its orbitals are filled.", "At another element's site that isn't called unsure, a coarser mesh of k-points may change the gradient by up to a quarter, or by 0.04 × 10²¹ V/m² where it is small."]}, "run_times": {"this_property": ["r²SCAN single point with electric field gradients, 2 runs (20 atoms, spin-polarised): 1.9 min (192 k-points) and 4.1 min (480 k-points) on 16 vCPUs (Intel Xeon).", "r²SCAN single point (20 atoms, 192 k-points, spin-polarised): 3.7 min on 16 vCPUs (Intel Xeon).", "Together these used 2.6 vCPU-hours."]}}